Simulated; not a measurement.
{"formula": "ZnFe2O4", "space_group": "Fd-3m", "property": "a calculation that gave no result", "of": "the electronic and static permittivities, Born charges and optical vibrations at Γ", "method": {"name": "the dielectric response, starting from the crystal as relaxed in PBE+D3", "program": "our DFT code", "in_general": "Perturbation theory gives the electronic permittivity and Born charges, without dispersion corrections. Where it can't take the ground state's functional, the crystal is relaxed in another. Harmonic vibrations give the ions' part. Against measurements, r²SCAN's electronic permittivity was typically 5% off (HSE06's 2%), at worst 31% high or 66% low, and the top frequency 3%. Across 120 crystals, r²SCAN's static permittivity was typically 4% off below 20, and 21% above. Our DFT code gives the electrons' response and force constants. A repeat uses VASP. Our own scripts take slopes where VASP gives only forces or Berry phases, impose symmetry and sum rules, find the modes, and apply Gonze and Lee's formulas."}, "notes": ["Its times may leave out other runs that it had begun."], "structure": {"origin_choice": 2, "cell": {"a": 8.445}, "sites": [["Zn", "8a", 0.125, 0.125, 0.125], ["Fe", "16d", 0.5, 0.5, 0.5], ["O", "32e", 0.2606, 0.2606, 0.2606]], "relaxed_in": "PBE+D3", "starting_structure": "a measured one from the Crystallography Open Database"}, "notes_on_the_results": {"notes": ["It was stopped before it finished."]}, "run_times": {"this_calculation": ["Our DFT code, PBE+D3 DFPT Γ-point phonons, permittivity and Born charges with their ground state, unfinished (28 atoms, 150 k-points, spin-polarised): 5.0 h on 16 vCPUs (Intel Xeon)."]}}